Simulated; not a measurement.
{"formula": "CsK2NpO4", "space_group": "C2/m", "property": "relaxed structure and formation energy", "method": {"name": "r²SCAN", "program": "dft", "known_error": "On compounds of Pa to Cm in our tests, with or without rVV10, it missed over 50 measured formation enthalpies by 0.07 to 0.08 eV per atom and 147 volumes by 2.2% on average."}, "notes": ["The values with spin–orbit coupling rest on a further run, with no atom moved and the spins started along c. All the others leave it out. With Pa to Cm we haven't tested the coupling's effect on the formation energy against measurement, and it can differ much between functionals and between programs.", "The hull is built from a list of measured and predicted phases of these elements, in the same method. Most of those were relaxed by a learned potential and then loosely by DFT, which in a few left the potential's cell as it was.", "In our tests the cohesive energies of Th to Cm missed by up to 1 eV per atom.", "A label such as O1 counts that element's sites, in the structure's order.", "The formation energy is relative to bcc Cs, bcc K, α-Np and O₂ molecules.", "Our list of phases has no other structure of this formula, so none was compared.", "A partly filled 5f shell has several states in r²SCAN, and a calculation can end in one that is up to 0.1 eV per atom above the lowest, with another gap and another ranking of the magnetic orders.", "The moments on neptunium are the spins alone, without the orbital moment, which opposes the spin and is usually as large or larger. The real moments on neptunium, and their order, may be quite different, or they may vanish.", "Neptunium has no stable isotope, so this crystal is radioactive.", "r²SCAN can choose the wrong magnetic order, or give one to a crystal that really has none."], "caution": "Some of these results are doubtful; see the notes after them.", "structure": {"cell": {"a": 12.374, "b": 3.598, "c": 7.315, "beta": 99.09}, "sites": [["Cs", "2a", 0, 0, 0], ["K", "4i", 0.2501, 0, 0.7062], ["Np", "2d", 0, 0.5, 0.5], ["O", "4i", 0.0952, 0, 0.4065], ["O", "4i", 0.4009, 0, 0.2597]], "relaxed_in": "r²SCAN", "before_relaxation": {"source": "a calculated one from the Alexandria database", "space_group": "C2/m", "cell": {"a": 12.561, "b": 3.605, "c": 7.383, "beta": 98.24}, "sites": [["Cs", "2a", 0, 0, 0], ["K", "4i", 0.2471, 0, 0.7052], ["Np", "2d", 0, 0.5, 0.5], ["O", "4i", 0.094, 0, 0.408], ["O", "4i", 0.4019, 0, 0.2607]]}}, "values": {"formation_energy_eV_per_atom": -2.425, "energy_above_hull_meV_per_atom": 30, "cohesive_energy_eV_per_atom": 4.69, "band_gap_eV": 1.01, "gap_is_direct": false, "least_direct_gap_eV": 1.02, "density_g_per_cm3": 5.29, "volume_Å3_per_atom": 20.1, "magnetic_order": "ferromagnetic", "kind_of_order_is_decided_in_this_method": false, "net_moment_μB_per_formula_unit": 2.0, "formation_energy_with_spin_orbit_eV_per_atom": -2.442, "band_gap_with_spin_orbit_eV": 0.94, "dimensions_of_bonding": 3, "is_polar": false, "nearest_neighbours_Å": {"Np–O": 1.98, "K–O": 2.63, "Cs–O": 3.01}, "neighbours": {"Cs": "6 O (4 at 3.01 and 2 at 3.02 Å)", "K": "5 O (2 at 2.63, 1 at 2.67 and 2 at 2.84 Å)", "Np": "6 O (2 at 1.98 and 4 at 2.31 Å, the nearest two 180° apart) [NpO₆ octahedron, uneven bonds, angles 78 to 102°]", "O1": "2 Np at 2.31 Å (102° apart), 3 K (1 at 2.67 and 2 at 2.84 Å) and 1 Cs at 3.02 Å", "O2": "1 Np at 1.98 Å, 2 K at 2.63 Å and 2 Cs at 3.01 Å"}, "shortest_distances_of_other_pairs_Å": {"K–K": 3.51, "Cs–Cs": 3.6, "Np–Np": 3.6, "K–Np": 3.65, "Cs–K": 3.91}, "lowest_mixture_of_other_formulas": [{"formula": "K3NpO4", "space_group": "P2/c", "share_of_atoms": 0.5, "formation_energy_eV_per_atom": -2.47, "structure_is_from": "Alexandria"}, {"formula": "Cs4NpO5", "space_group": "I4/m", "share_of_atoms": 0.312, "formation_energy_eV_per_atom": -2.324, "structure_is_by_analogy": true}, {"formula": "K2NpO3", "space_group": "C2/c", "share_of_atoms": 0.188, "formation_energy_eV_per_atom": -2.633, "structure_is_by_analogy": true}], "energy_above_that_mixture_meV_per_atom": 30}, "notes_on_the_results": {"notes": ["DFT reaches this structure both by itself and after a learned potential has taken the relaxation's first steps. No distortion of lower symmetry was looked for, except any that an order of spins or orbitals brings, so the crystal may be unstable against one.", "Another state ties with parallel spins, which are shown by convention.", "Through its 6 O, Np shares edges with 2 Np. That count leaves out Cs and K.", "The magnetic order is undecided, since the lowest states are too close to rank with confidence.", "The gap depends on the order: in r²SCAN and on the same k-points, another state, with opposed spins and no net moment, has a gap that is 0.12 eV wider.", "The band gap is indirect, from Γ to the zone-boundary point k = (0, 0, 0.5). Both edges of the gap belong to the majority spin. The least direct gap within one spin lies at the zone-boundary point k = (0, 0, 0.5). r²SCAN puts the filled 5f levels of neptunium too high and the empty ones too low, so the real gap may be much wider than r²SCAN's, as it was by 1.5 to 2 eV in our tests of three dioxides. Here k is in the reciprocal axes of the conventional cell."]}, "run_times": {"relaxation_and_ground_state": ["The learned potential PET-OMat, first guess at the structure, which DFT may not use (8 atoms): 14 s on 4 vCPUs (Intel Xeon).", "r²SCAN single point, 12 runs: from 16 s (8 atoms, 48 k-points, light settings) to 56 s (8 atoms, 128 k-points, spin-polarised, light settings) on 4 vCPUs (Intel Xeon), summing to 7.8 min.", "r²SCAN single point, 18 runs (spin-polarised): from 18 s (16 atoms, 24 k-points, light settings) to 3.1 min (32 atoms, 20 k-points, light settings) on 16 vCPUs (Intel Xeon), summing to 17 min.", "r²SCAN relaxation, 3 runs (8 atoms, spin-polarised): from 16 s (80 k-points, 2 steps) to 65 s (108 k-points, 8 steps) on 16 vCPUs (Intel Xeon), summing to 2.1 min.", "r²SCAN relaxation (8 atoms, 48 k-points, spin-polarised, 5 steps): 2.3 min on 4 vCPUs (Intel Xeon).", "r²SCAN single point with band energies, 2 runs (8 atoms, 288 k-points, spin-polarised): 33 s (bands at 112 k-points) and 35 s (bands at 27 k-points) on 16 vCPUs (Intel Xeon).", "r²SCAN single point with band energies (8 atoms, 48 k-points, bands at 15 k-points, spin-polarised): 37 s on 4 vCPUs (Intel Xeon).", "r²SCAN+SOC single point with band energies (8 atoms, 48 k-points, bands at 15 k-points): 70 s on 16 vCPUs (Intel Xeon).", "Together these used 6.4 vCPU-hours."]}}